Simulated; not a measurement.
{"formula": "TiMnRhPt", "space_group": "F-43m", "property": "relaxed structure and formation energy", "method": {"name": "r²SCAN", "program": "dft", "known_error": "On magnetic metals in our tests, it missed measured formation enthalpies by 0.08 eV per atom and volumes by 2% on average. Its competing phases and elements may have used any of our builds. Put on one zero, their energies agreed within 0.13 meV per atom in nine of ten, but about one magnetic run in fifty ended in another state."}, "notes": ["A learned potential took the relaxation's first steps, and DFT finished it. No distortion of lower symmetry was looked for, except any that an order of spins or orbitals brings, so the crystal may be unstable against one.", "The values with spin–orbit coupling rest on a further run, with no atom moved and the spins started along c. All the others leave it out.", "The hull is built from a list of measured and predicted phases of these elements, in the same method. Most of those were relaxed by a learned potential and then loosely by DFT, which in a few left the potential's cell as it was.", "In our tests the cohesive energies of 22 transition metals missed by 0.4 eV per atom on average, and a compound carries its elements' errors in proportion.", "The states at the Fermi level are averaged over about 0.1 eV.", "Our list of phases has no other structure of this formula, so none was compared.", "r²SCAN can give a metal moments that are too large, or that the real one lacks, and can choose the wrong order."], "caution": "Some of these results are doubtful; see the notes after them.", "structure": {"cell": {"a": 6.197}, "sites": [["Ti", "4a", 0, 0, 0], ["Mn", "4b", 0.5, 0.5, 0.5], ["Rh", "4c", 0.25, 0.25, 0.25], ["Pt", "4d", 0.75, 0.75, 0.75]], "relaxed_in": "r²SCAN", "before_relaxation": {"source": "a calculated one from the Alexandria database", "space_group": "F-43m", "cell": {"a": 6.213}, "sites": [["Ti", "4a", 0, 0, 0], ["Mn", "4b", 0.5, 0.5, 0.5], ["Rh", "4c", 0.25, 0.25, 0.25], ["Pt", "4d", 0.75, 0.75, 0.75]]}}, "values": {"formation_energy_eV_per_atom": -0.763, "energy_above_hull_meV_per_atom": 57, "cohesive_energy_eV_per_atom": 5.52, "band_gap_eV": 0.0, "states_at_fermi_level_per_eV_per_atom": 0.71, "unenhanced_sommerfeld_coefficient_mJ_per_K2_per_mol_of_atoms": 1.67, "density_g_per_cm3": 11.19, "volume_Å3_per_atom": 14.87, "magnetic_order": "ferromagnetic", "kind_of_order_is_decided_in_this_method": false, "net_moment_μB_per_formula_unit": 5.35, "formation_energy_with_spin_orbit_eV_per_atom": -0.757, "band_gap_with_spin_orbit_eV": 0.0, "states_at_fermi_level_with_spin_orbit_per_eV_per_atom": 0.73, "dimensions_of_bonding": 3, "is_polar": false, "nearest_neighbours_Å": {"Mn–Rh": 2.68, "Ti–Pt": 2.68, "Ti–Rh": 2.68}, "neighbours": {"Ti": "4 Rh at 2.68 Å, 4 Pt at 2.68 Å and 6 Mn at 3.10 Å", "Mn": "4 Rh at 2.68 Å, 4 Pt at 2.68 Å and 6 Ti at 3.10 Å", "Rh": "4 Ti at 2.68 Å, 4 Mn at 2.68 Å and 6 Pt at 3.10 Å", "Pt": "4 Ti at 2.68 Å, 4 Mn at 2.68 Å and 6 Rh at 3.10 Å"}, "lowest_mixture_of_other_formulas": [{"formula": "TiMnRh2", "space_group": "Fm-3m", "share_of_atoms": 0.5, "formation_energy_eV_per_atom": -0.756, "structure_is_from": "the Materials Project"}, {"formula": "MnPt", "space_group": "P4/mmm", "share_of_atoms": 0.25, "formation_energy_eV_per_atom": -0.76, "structure_is_from": "the Materials Project"}, {"formula": "TiPt", "space_group": "P2_1/m", "share_of_atoms": 0.25, "formation_energy_eV_per_atom": -1.005, "structure_is_by_analogy": true}], "energy_above_that_mixture_meV_per_atom": 57, "lower_form_from_the_search_of_magnetic_orders": {"space_group": "I-4m2", "cell": {"a": 4.484, "c": 5.906}, "sites": [["Ti", "2a", 0, 0, 0], ["Mn", "2b", 0, 0, 0.5], ["Rh", "2c", 0, 0.5, 0.25], ["Pt", "2d", 0, 0.5, 0.75]]}}, "notes_on_the_results": {"notes": ["Another state ties with parallel spins, which are shown by convention.", "The search of magnetic orders also led to another form, with space group I-4m2 and 14.84 Å³ per atom, which is 5 meV per atom lower. That form is ferromagnetic, with moments of up to 4.05 μB within atomic spheres.", "Neighbours in that form: Ti has 4 Rh at 2.68 Å, 4 Pt at 2.68 Å and 6 Mn (2 at 2.95 and 4 at 3.17 Å). Mn has 4 Rh at 2.68 Å, 4 Pt at 2.68 Å and 6 Ti (2 at 2.95 and 4 at 3.17 Å). Rh has 4 Ti at 2.68 Å, 4 Mn at 2.68 Å and 2 Pt at 2.95 Å. Pt has 4 Ti at 2.68 Å, 4 Mn at 2.68 Å and 2 Rh at 2.95 Å.", "The other values and the later notes are of the crystal, and not of that form.", "The formation energy is relative to ω-Ti (lower in r²SCAN than its usual form), antiferromagnetic δ-Mn (lower in r²SCAN than its usual form), fcc Rh and fcc Pt.", "The magnetic order is undecided, since the lowest states are too close to rank with confidence."]}, "run_times": {"relaxation_and_ground_state": ["The learned potential PET-OMat, first guess at the structure, which DFT may not use (4 atoms): 7 s on 4 vCPUs (Intel Xeon).", "r²SCAN single point, 9 runs (spin-polarised): from 6 s (4 atoms, 6×6×6 k-mesh) to 44 s (8 atoms, 720 k-points) on 4 vCPUs (AMD EPYC), summing to 3.0 min.", "r²SCAN single point, 2 runs (16 atoms, 256 k-points, spin-polarised, light settings): 14 to 15 s each on 16 vCPUs (AMD EPYC).", "r²SCAN relaxation (4 atoms, 9×9×9 k-mesh, spin-polarised, 5 steps): 14 s on 4 vCPUs (AMD EPYC).", "r²SCAN relaxation, 4 runs (spin-polarised): from 9 s (4 atoms, 15×15×15 k-mesh, 4 steps) to 27 s (8 atoms, 720 k-points, 7 steps) on 16 vCPUs (AMD EPYC), summing to 75 s.", "r²SCAN single point with band energies (4 atoms, 15×15×15 k-mesh, bands at 132 k-points, spin-polarised): 28 s on 4 vCPUs (AMD EPYC).", "r²SCAN single point with density of states (4 atoms, 13×13×13 k-mesh, spin-polarised): 16 s on 4 vCPUs (AMD EPYC).", "r²SCAN+SOC single point with density of states (4 atoms, 13×13×13 k-mesh): 39 s on 16 vCPUs (AMD EPYC).", "Together these used 54 vCPU-minutes."]}}